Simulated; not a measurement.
{"material": "amorphous La₇₁Ti₁₅Y₁₄ oxide", "nominal_atomic_percent": {"La": 27.57, "O": 61.17, "Ti": 5.83, "Y": 5.44}, "how_its_cells_were_made": "The learned potential PET-MAD-S 1.6 cooled 6 melts of about 99 atoms (starting temperature 3500 to 4200 K) at 77 to 93 K/ps, with its pressure corrected to DFT's, to 45% of their starting temperature, and then to 300 K in a few ps. VASP, in r²SCAN+rVV10 without spin, then relaxed each glass's atoms and volume at 0 K. Springs kept the hot anions from pairing. So fast a quench leaves more disorder than a real glass has, and the composition may really crystallise or unmix.", "cell": "Number 4 of 6. One cell's values scatter about the glass's.", "atoms_in_the_cell": {"La": 28, "O": 61, "Ti": 5, "Y": 6}, "structure": {"method": "A learned potential's quench, last relaxed in r²SCAN+rVV10 by our DFT code.", "cubic_cell_side_angstrom": 11.7, "positions_angstrom": {"La": [[8.82, 0.14, 9.06], [3.97, 6.7, 0.17], [3.16, 3.26, 8.75], [7.31, 5.22, 11.45], [7.28, 4.47, 3.11], [6.77, 2.33, 5.92], [10.16, 3.69, 8.54], [5.66, 6.59, 8.19], [0.93, 0.55, 2.53], [1.25, 0.48, 6.4], [4.7, 0.32, 3.9], [2.71, 8.91, 9.01], [6.11, 9.5, 10.7], [10.78, 3.34, 4.06], [8.85, 5.92, 6.09], [0.88, 5.78, 6.28], [10.88, 8.48, 3.97], [7.17, 9.58, 6.54], [3.29, 8.91, 5.3], [9.05, 11.34, 4.04], [11.32, 9.43, 7.33], [4.6, 11.68, 7.9], [0.7, 0.5, 10.03], [6.77, 1.19, 1.27], [0.4, 8.95, 0.25], [6.87, 8.43, 2.79], [0.97, 4.04, 11.67], [9.86, 2.27, 0.55]], "O": [[8.11, 2.08, 7.86], [3.08, 1.88, 2.79], [5.16, 9.63, 3.87], [3.9, 7.12, 3.47], [9.88, 1.34, 2.84], [10.05, 6.03, 8.53], [2.29, 2.33, 10.87], [7.86, 10.71, 1.98], [10.3, 4.79, 0.48], [6.73, 10.88, 8.7], [7.61, 7.45, 7.41], [4.08, 6.56, 6.24], [2.06, 10.08, 6.98], [1.76, 6.96, 10.55], [11.11, 10.55, 5.15], [10.74, 4.33, 6.26], [4.92, 11.37, 1.36], [10.83, 11.54, 0.05], [7.9, 3.37, 1.25], [0.81, 1.83, 4.61], [3.78, 1.24, 5.76], [10.81, 7.48, 10.59], [5.36, 2.26, 8.21], [7.11, 7.23, 10.17], [4.1, 10.82, 10.06], [8.44, 9.04, 4.44], [0.7, 4.73, 9.27], [8.37, 3.51, 4.91], [1.34, 7.62, 4.64], [10.45, 9.86, 1.99], [4.88, 9.33, 7.11], [7.03, 0.09, 5.4], [4.54, 7.84, 9.88], [2.47, 1.1, 8.38], [6.58, 6.44, 4.47], [2.32, 3.87, 6.78], [2.57, 10.7, 3.74], [6.05, 2.3, 3.25], [5.27, 8.51, 0.96], [5.04, 2.28, 0.25], [0.95, 7.46, 8.03], [11.01, 2.4, 10.24], [5.51, 4.64, 9.65], [10.57, 7.41, 5.99], [6.98, 4.56, 7.36], [9.72, 5.43, 3.38], [2.35, 8.06, 1.32], [2.68, 4.97, 1.29], [4.49, 4.34, 4.14], [1.23, 4.7, 4.14], [8.72, 9.51, 11.04], [2.06, 11.02, 0.79], [11.18, 0.23, 8.01], [5.6, 5.25, 1.34], [8.33, 0.48, 11.41], [0.26, 2.63, 1.62], [0.77, 9.84, 9.77], [11.52, 7.08, 1.97], [8.13, 3.62, 9.98], [9.17, 9.68, 8.05], [8.31, 6.73, 1.47]], "Ti": [[6.73, 3.44, 8.78], [9.26, 10.64, 0.64], [9.99, 6.07, 1.69], [0.29, 6.54, 9.5], [4.78, 6.08, 4.63]], "Y": [[2.67, 3.08, 4.77], [4.26, 3.51, 1.86], [3.6, 9.68, 1.99], [1.82, 6.41, 2.85], [8.98, 7.83, 9.34], [3.63, 0.64, 11.61]]}}, "density": {"method": "The volume that VASP's r²SCAN+rVV10 gave after the learned potential's quench.", "known_error": "It was 4% from the measured density (root mean square) in 45 oxide glasses and dense films.", "g_per_cm3": 5.85}, "thermal_conductivity": {"method": "Calculated by the harmonic theory of Allen and Feldman, in r²SCAN+rVV10 without spin, by our plane-wave PAW DFT code. That relaxed the cell's atoms again at its volume, to 0.003 eV/Å, and found its force constants by perturbation theory, at 500 eV and Γ. They were interpolated to 4×4×4 wavevectors, with the long-ranged forces of the Born charges. A mode's diffusivity sums its couplings to the others by the heat flux, and we gave that sum's delta function a Gaussian's standard deviation of 0.84 meV, which is four spacings of the lower half of the modes. The modes have Bose–Einstein statistics, and the structure is frozen at every temperature. Anharmonicity, the long free paths of sound waves, any electrons' heat and a film's interfaces are left out.", "known_error": "It usually reads low, and it failed its check on films. For about 55 bulk oxide glasses at room temperature, it gave a median 0.8 of the measured value, and 0.65 to 1.1 for eight in ten. About a quarter of those were measured as diffusivities, which we multiplied by our own heat capacities. For 19 oxide and nitride films the median was 0.8 too, but that range was 0.5 to 1.6, and it predicted the changes between one laboratory's films no better than assuming none. In–Zn and In–Ga–Zn oxides read 0.45 to 0.75, and no oxide of Hf or Zr could be checked. Other temperatures are nearly unchecked, and the cold values can be much lower still, as Si₃N₄'s was at 100 K.", "at_300_k_w_per_m_k": 0.759, "along_x_y_and_z_at_300_k_w_per_m_k": [0.756, 0.786, 0.735], "by_temperature_w_per_m_k": {"100 K": 0.436, "150 K": 0.573, "200 K": 0.662, "250 K": 0.721, "300 K": 0.759, "400 K": 0.805, "500 K": 0.829, "600 K": 0.843}}, "dielectric_response": {"method": "Perturbation theory in r²SCAN+rVV10 by our DFT code, on a shifted 2×2×2 mesh, with the ions' part from the harmonic modes at Γ. One soft mode can dominate that part in a cell.", "known_error": "These weren't themselves checked against measurements. In 356 oxide cells both constants were a median 2% above those of a method in VASP, whose static constant erred by about 25% against measured oxides. That one was 1.6 to 1.8 times too high for five of nine films with much La or Zr, and only 0.4 to 0.6 of the four highest measured constants, those of Nb₂O₅, SrTa₂O₆, LaLuO₃ and a bismuth borate.", "electronic_dielectric_constant": 4.26, "static_dielectric_constant": 24.7, "mean_born_charges_e": {"La": 4.11, "O": -2.57, "Ti": 3.94, "Y": 3.72}}, "run_times": ["r²SCAN+rVV10 relaxation, perturbation theory with a field and Allen–Feldman sums in our DFT code (100 atoms): 703 s on 16 vCPUs (AMD EPYC)."]}